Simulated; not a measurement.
{"formula": "SrRuO3", "space_group": "C2/m", "property": "orbital make-up of the electronic states", "method": {"name": "r²SCAN, with Löwdin's projections of the states", "program": "our DFT code", "known_error": "In our tests on 61 crystals, our DFT code and VASP agreed within 0.05 eV on a centre and 1 point on a share nine times in ten, but another choice of orbitals often changes a share by 10 to 60% of itself, and typically moves a centre by 0.1 eV, or by 0.3 for an early metal's d and 0.7 for a metal's p."}, "notes": ["Our DFT code projects the states on free atoms' orbitals, made orthogonal by Löwdin's method, and our own script averages over energy, so counts and shares are approximate.", "A shell's centre is the mean energy of the middle 80% of its filled states, over all its element's atoms, and its marks are the means around their 10% and 90% points. Its count includes its share of the bonds, so a formally empty shell has one too.", "What a shell has below the lowest energy that is counted, as in the 2s bands of N, O and F, is left out, so its count can be short.", "Energies are from the valence-band top, and states are counted down to −12 eV. A shell may have gaps between its marks, so its centre is a mean and needn't be a level. Weight in a distant band can pull a mark far out, and the centre too.", "The shares of the highest filled and the lowest empty state are means over any states that are degenerate with them. Those within 0.3 eV can differ, since a flatter band nearby can outweigh that state.", "The rest of the states lies in shells that aren't named, such as most elements' outer s, or in no orbital, as between the atoms. Most metals' empty p shells aren't projected on, so their neighbours' counts and shares take in part of that weight.", "The empty d shell of Sr is projected on for the shares, and not for the counts.", "The d shell of Sr is wide enough to take in part of the neighbours' states, so its weight in the filled states can be too high."], "caution": "The crystal's structure or ground state is in some doubt; see the notes after the results.", "values": {"filled_shells": {"Ru 4d": {"electrons_per_atom": 6.0, "centre_eV": -3.53, "lower_mark_eV": -6.5, "upper_mark_eV": -0.4}, "O 2p": {"electrons_per_atom": 5.0, "centre_eV": -3.64, "lower_mark_eV": -6.3, "upper_mark_eV": -1.3}}, "shares_within_0.3_eV_of_the_valence_band_top_percent": {"Ru 4d": 69, "O 2p": 26, "Sr 4d": 1, "the rest": 4}, "shares_within_0.3_eV_of_the_conduction_band_bottom_percent": {"Ru 4d": 65, "O 2p": 30, "Sr 4d": 2, "the rest": 2}, "shares_of_the_highest_filled_state_percent": {"Ru 4d": 65, "O 2p": 32, "the rest": 3}, "shares_of_the_lowest_empty_state_percent": {"Ru 4d": 59, "O 2p": 32, "Sr 4d": 3, "the rest": 5}}, "structure": {"cell": {"a": 12.265, "b": 3.174, "c": 6.7, "beta": 100.74}, "sites": [["Sr", "4i", 0.0993, 0, 0.3726], ["Ru", "4i", 0.2993, 0, 0.143], ["O", "4i", 0.1404, 0, 0.0014], ["O", "4i", 0.2496, 0, 0.6985], ["O", "4i", 0.433, 0, 0.334]], "relaxed_in": "r²SCAN", "starting_structure": "a calculated one from the Alexandria database"}, "ground_state": {"method": "r²SCAN", "program": "our DFT code", "energy_above_hull_meV_per_atom": 131, "magnetic_order": "none"}, "notes_on_the_results": {"notes": ["The remaining notes are on the crystal's structure and ground state.", "The crystal lies 131 meV per atom above another structure of this formula, one from the Materials Project in space group Pnma.", "At its size, the gap in r²SCAN is typically 20 to 40% too narrow, by our tests, and can be under half the real one."]}, "run_times": {"this_property": ["Our DFT code, r²SCAN single point with density of states, 2 runs (10 atoms, 500 k-points, 2,916-point k-mesh for the density of states): 33 to 35 s each on 16 vCPUs (AMD EPYC).", "Of these, the runs added for the analysis of the shells (methods run: r²SCAN) used 8.8 vCPU-minutes.", "Of these, the runs added for the analysis of the band edges (methods run: r²SCAN) used 9.3 vCPU-minutes.", "A calculation may also rest on runs that weren't added for it."]}}